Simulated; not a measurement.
{"formula": "Mn3Cr2Sn(PO4)6", "space_group": "P1", "property": "relaxed structure and formation energy", "method": {"name": "r²SCAN+U (U = 1.7 eV on Mn and 1 eV on Cr)", "program": "dft", "known_error": "On oxides and halides with a U in our tests, it missed measured formation enthalpies by 0.03 eV per atom and volumes by 1% on average. Its competing phases and elements may have used any of our builds. Put on one zero, their energies agreed within 0.13 meV per atom in nine of ten, but about one magnetic run in fifty ended in another state."}, "notes": ["A learned potential took the relaxation's first steps, and DFT finished it. No distortion of lower symmetry was looked for, except any that an order of spins or orbitals brings, so the crystal may be unstable against one.", "The values with spin–orbit coupling rest on a further run, with no atom moved and the spins started along c. All the others leave it out.", "The hull is built from a list of measured and predicted phases of these elements, in the same method. Most of those were relaxed by a learned potential and then loosely by DFT, which in a few left the potential's cell as it was.", "The energies of the metals with a U, and of O₂, F₂ and Cl₂, each have a shift that is fitted to measured formation enthalpies.", "A label such as Mn1 counts that element's sites, in the structure's order.", "The formation energy is relative to Mn's fitted energy, Cr's fitted energy, grey Sn, black P (measured enthalpies usually start from red P or else from white P, which lies higher) and O₂'s fitted energy.", "Its gap is called direct or indirect in the zone of the magnetic cell, which is twice as large as the crystal's primitive cell and folds its bands.", "In our tests on oxides, the gap in r²SCAN with a U missed measured ones by 0.5 eV on average, and was about as often too wide as too narrow.", "r²SCAN+U can choose the wrong magnetic order, or give one to a crystal that really has none.", "With a U, an order of the d orbitals can distort a crystal far more than it really does."], "caution": "Some of these results are doubtful; see the notes after them.", "values": {"formation_energy_eV_per_atom": -2.291, "energy_above_hull_meV_per_atom": 95, "band_gap_eV": 0.28, "gap_is_direct": false, "least_direct_gap_eV": 0.37, "density_g_per_cm3": 3.68, "volume_Å3_per_atom": 11.99, "magnetic_order": "antiferromagnetic", "kind_of_order_is_decided_in_this_method": true, "net_moment_μB_per_formula_unit": 0.0, "formation_energy_with_spin_orbit_eV_per_atom": -2.29, "band_gap_with_spin_orbit_eV": 0.28, "dimensions_of_bonding": 3, "is_polar": true, "nearest_neighbours_Å": {"P–O": 1.48, "Mn–O": 1.88, "Cr–O": 1.97, "Sn–O": 1.97}, "neighbours": {"Mn1": "6 O at 1.99 to 2.26 Å [MnO₆ octahedron, uneven bonds, angles 71 to 115°]", "Mn2 and Mn3": "6 O at 1.88 to 2.24 Å [MnO₆ octahedron, uneven bonds, angles 73 to 101°]", "Cr1 and Cr2": "6 O at 1.97 to 2.17 Å [CrO₆ octahedron, angles 72 to 108°]", "Sn": "6 O at 1.97 to 2.12 Å [SnO₆ octahedron, angles 74 to 107°]", "P1, P2, P3, P4, P5 and P6": "4 O at 1.48 to 1.60 Å", "O1, O4, O6, O8, O9, O13, O18, O20 and O24": "1 P at 1.48 to 1.52 Å and 1 Mn at 1.88 to 2.04 Å (P–O–Mn 131 to 158°)", "O2, O3, O7 and O14": "1 P at 1.54 to 1.58 Å, 1 Cr at 1.97 to 2.06 Å and 1 Mn at 2.00 to 2.24 Å", "O5, O10 and O11": "1 P at 1.58 Å, 1 Mn at 1.97 to 1.98 Å and 1 Cr at 2.06 to 2.12 Å", "O12, O16 and O21": "1 P at 1.53 to 1.54 Å and 1 Sn at 1.97 to 2.00 Å (P–O–Sn 141 to 152°)", "O15, O19 and O23": "1 P at 1.59 to 1.60 Å, 1 Cr at 2.05 to 2.17 Å and 1 Sn at 2.09 to 2.12 Å", "O17 and O22": "1 P at 1.54 Å, 1 Cr at 1.99 to 2.04 Å and 1 Mn at 2.25 to 2.26 Å"}, "shortest_distances_of_other_pairs_Å": {"Mn–Cr": 2.9, "Cr–Sn": 3.01}, "lowest_mixture_of_other_formulas": [{"formula": "CrPO4", "space_group": "Imma", "share_of_atoms": 0.333, "formation_energy_eV_per_atom": -2.47, "structure_is_from": "the Materials Project"}, {"formula": "MnPO4", "space_group": "P2_1/c", "share_of_atoms": 0.333, "formation_energy_eV_per_atom": -2.34, "structure_is_by_analogy": true}, {"formula": "Mn2P2O7", "space_group": "C2/m", "share_of_atoms": 0.153, "formation_energy_eV_per_atom": -2.459}, {"formula": "SnP2O7", "space_group": "P-1", "share_of_atoms": 0.139, "formation_energy_eV_per_atom": -2.341, "structure_is_from": "the Materials Project"}, {"formula": "SnO2", "space_group": "P4_2/mnm", "share_of_atoms": 0.042, "formation_energy_eV_per_atom": -1.968, "structure_is_from": "the Materials Project"}], "energy_above_that_mixture_meV_per_atom": 95}, "structure": {"cell": {"a": 8.224, "b": 8.376, "c": 8.462, "alpha": 61.5, "beta": 62.61, "gamma": 62.3}, "sites": [["Mn", "1a", 0, 0, 0], ["Mn", "1a", 0.1944, 0.2105, 0.2074], ["Mn", "1a", 0.4851, 0.501, 0.4965], ["Cr", "1a", 0.3408, 0.3563, 0.353], ["Cr", "1a", 0.8428, 0.8612, 0.859], ["Sn", "1a", 0.6904, 0.7136, 0.7099], ["P", "1a", 0.0911, 0.8035, 0.4041], ["P", "1a", 0.2862, 0.598, 0.9097], ["P", "1a", 0.3925, 0.1097, 0.7918], ["P", "1a", 0.5844, 0.9063, 0.3002], ["P", "1a", 0.7923, 0.4026, 0.1012], ["P", "1a", 0.889, 0.3078, 0.6008], ["O", "1a", 0.0129, 0.8264, 0.2644], ["O", "1a", 0.0857, 0.752, 0.9198], ["O", "1a", 0.0942, 0.2962, 0.4587], ["O", "1a", 0.1575, 0.9667, 0.3548], ["O", "1a", 0.2509, 0.6007, 0.4242], ["O", "1a", 0.2554, 0.0313, 0.8046], ["O", "1a", 0.2694, 0.4433, 0.1137], ["O", "1a", 0.3423, 0.1729, 0.9506], ["O", "1a", 0.3442, 0.5244, 0.7566], ["O", "1a", 0.4193, 0.2664, 0.5883], ["O", "1a", 0.4264, 0.1095, 0.2859], ["O", "1a", 0.4401, 0.6694, 0.8866], ["O", "1a", 0.5082, 0.7484, 0.3577], ["O", "1a", 0.587, 0.4208, 0.2452], ["O", "1a", 0.6024, 0.9544, 0.7814], ["O", "1a", 0.6526, 0.8772, 0.4558], ["O", "1a", 0.7337, 0.9193, 0.1032], ["O", "1a", 0.7369, 0.3631, 0.5152], ["O", "1a", 0.7802, 0.6124, 0.9483], ["O", "1a", 0.8379, 0.2598, 0.0183], ["O", "1a", 0.8429, 0.4625, 0.6764], ["O", "1a", 0.8951, 0.1076, 0.7524], ["O", "1a", 0.9409, 0.7882, 0.6094], ["O", "1a", 0.9481, 0.3614, 0.1777]], "relaxed_in": "r²SCAN+U (U = 1.7 eV on Mn and 1 eV on Cr)", "before_relaxation": {"source": "a calculated one from the Alexandria database", "space_group": "R3", "cell": {"a": 8.725, "c": 20.592}, "sites": [["Mn", "3a", 0, 0, 0], ["Mn", "3a", 0, 0, 0.2047], ["Mn", "3a", 0, 0, 0.4976], ["Cr", "3a", 0, 0, 0.3517], ["Cr", "3a", 0, 0, 0.8551], ["Sn", "3a", 0, 0, 0.7061], ["P", "9b", 0.0043, 0.7006, 0.1022], ["P", "9b", 0.0306, 0.3635, 0.2681], ["O", "9b", 0.001, 0.8301, 0.4234], ["O", "9b", 0.0074, 0.1768, 0.2817], ["O", "9b", 0.0073, 0.8336, 0.7798], ["O", "9b", 0.0147, 0.7972, 0.1641], ["O", "9b", 0.0163, 0.2143, 0.6639], ["O", "9b", 0.1293, 0.6726, 0.7072], ["O", "9b", 0.1343, 0.4587, 0.208], ["O", "9b", 0.1648, 0.493, 0.5911]]}}, "notes_on_the_results": {"notes": ["The crystal's relaxation began in space group R3 with 36 atoms in the primitive cell, and didn't keep that symmetry.", "Through its 6 O, each Mn shares a face with 1 Cr, and corners with 6 P. Through its 6 O, Cr1 shares faces with 2 Mn, and corners with 6 P. Through its 6 O, Cr2 shares faces with 1 Mn and 1 Sn, and corners with 6 P. Through its 6 O, Sn shares a face with 1 Cr, and corners with 6 P. Through its 4 O, each P shares corners with 3 Mn, 2 Cr and 1 Sn.", "No other structure of this formula was found to lie lower.", "Occupations of the d shells' natural orbitals, out of 1 for each spin, with U = 1 eV on Cr and 1.7 eV on Mn: Mn1, majority 1.00, 0.99 × 2, 0.97, 0.96 and minority 0.09, 0.08, 0.03 × 3; Mn2, majority 0.99 × 4, 0.40 and minority 0.22, 0.14, 0.09, 0.07, 0.06; Mn3, majority 0.99 × 3, 0.98, 0.44 and minority 0.21, 0.14, 0.08, 0.07, 0.06; Cr1, majority 0.98 × 2, 0.97, 0.29, 0.27 and minority 0.22, 0.19, 0.08, 0.07, 0.06. Other sites are left out.", "The electrons with a U may settle in several states, and this is the lowest that a search found in this cell. The orbitals with a U have less symmetry than the starting structure, and the atoms were free to follow."]}, "run_times": {"relaxation_and_ground_state": ["The learned potential PET-OMat, first guess at the structure, which DFT may not use (36 atoms): 12 s on 4 vCPUs (Intel Xeon).", "r²SCAN+U single point (36 atoms, 3×3×3 k-mesh, spin-polarised): 37 s on 16 vCPUs (AMD EPYC).", "r²SCAN+U search for the lowest filling of the orbitals, 2 runs (36 atoms, spin-polarised, light settings): 3.3 min (8 k-points) and 17 min (9 k-points) on 4 vCPUs (AMD EPYC).", "r²SCAN+U search for the lowest filling of the orbitals (72 atoms, 4 k-points, spin-polarised, light settings): 69 s on 16 vCPUs (AMD EPYC).", "r²SCAN+U single point, 58 runs (spin-polarised): from 28 s (36 atoms, 3×3×3 k-mesh) to 6.3 min (72 atoms, 105 k-points) on 16 vCPUs, summing to 82 min.", "r²SCAN+U relaxation, 7 runs (spin-polarised): from 2.1 min (36 atoms, 48 k-points, 8 steps) to 11 min (36 atoms, 98 k-points, 25 steps) on 16 vCPUs, summing to 35 min.", "r²SCAN+U single point with band energies, 4 runs (72 atoms, spin-polarised): from 68 s (18 k-points, bands at 13 k-points) to 9.6 min (105 k-points, bands at 115 k-points) on 16 vCPUs (AMD EPYC), summing to 24 min.", "r²SCAN+U+SOC single point with band energies (72 atoms, 18 k-points, bands at 13 k-points): 5.6 min on 16 vCPUs (AMD EPYC).", "Together these used 41 vCPU-hours."]}}